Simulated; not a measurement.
{"formula": "K2NiF5", "space_group": "P4/mmm", "property": "orbital make-up of the electronic states", "method": {"name": "r²SCAN+U (U = 2.4 eV on Ni), with Löwdin's projections of the states", "program": "our DFT code", "known_error": "In our tests on eleven compounds of Cr to Ni, VASP's U, which acts on other orbitals than our DFT code's, gave the d states 1 to 9 points more of the valence edge, in one made the lowest empty state another band's, and moved the d states' centre up by up to 0.4 eV and the anion's p down by up to 0.6 in the five where those were compared, while another choice of orbitals often changes a share by 10 to 60% of itself."}, "notes": ["Our DFT code projects the states on free atoms' orbitals, made orthogonal by Löwdin's method, and our own script averages over energy, so counts and shares are approximate.", "A shell's centre is the mean energy of the middle 80% of its filled states, over all its element's atoms, and its marks are the means around their 10% and 90% points. Its count includes its share of the bonds, so a formally empty shell has one too.", "What a shell has below the lowest energy that is counted, as in the 2s bands of N, O and F, is left out, so its count can be short.", "Energies are from the valence-band top, and states are counted down to −12 eV, or −17 for K 3p. A shell may have gaps between its marks, so its centre is a mean and needn't be a level. Weight in a distant band can pull a mark far out, and the centre too.", "The U lowers the filled states of the shell that it acts on and raises the empty ones, so these figures depend on its size.", "The shares of the highest filled and the lowest empty state are means over any states that are degenerate with them. Those within 0.3 eV can differ, since a flatter band nearby can outweigh that state.", "The rest of the states lies in shells that aren't named, such as most elements' outer s, or in no orbital, as between the atoms. Most metals' empty p shells aren't projected on, so their neighbours' counts and shares take in part of that weight.", "The remaining notes are on the crystal's structure and ground state.", "In our tests on five chlorides and bromides, the gap in r²SCAN with a U was up to 1.5 eV too narrow. We have tested no fluoride, whose gap may be several eV too narrow.", "r²SCAN+U can choose the wrong magnetic order, or give one to a crystal that really has none."], "caution": "The crystal's structure or ground state is in some doubt; see the notes after the results.", "values": {"filled_shells": {"K 3p": {"electrons_per_atom": 6.0, "centre_eV": -10.41, "lower_mark_eV": -10.5, "upper_mark_eV": -10.3}, "Ni 3d": {"electrons_per_atom": 7.9, "centre_eV": -2.81, "lower_mark_eV": -4.8, "upper_mark_eV": -0.7}, "F 2p": {"electrons_per_atom": 5.7, "centre_eV": -2.31, "lower_mark_eV": -4.4, "upper_mark_eV": -1.0}}, "shares_within_0.3_eV_of_the_valence_band_top_percent": {"F 2p": 57, "Ni 3d": 40, "the rest": 3}, "shares_within_0.3_eV_of_the_conduction_band_bottom_percent": {"Ni 3d": 52, "F 2p": 46, "the rest": 2}, "shares_of_the_highest_filled_state_percent": {"F 2p": 61, "Ni 3d": 37, "the rest": 2}, "shares_of_the_lowest_empty_state_percent": {"Ni 3d": 53, "F 2p": 45, "the rest": 2}}, "structure": {"cell": {"a": 5.714, "c": 3.937}, "sites": [["K", "2e", 0, 0.5, 0.5], ["Ni", "1a", 0, 0, 0], ["F", "1b", 0, 0, 0.5], ["F", "4j", 0.2246, 0.2246, 0]], "relaxed_in": "r²SCAN+U (U = 2.4 eV on Ni)", "starting_structure": "a calculated one, made by putting other elements into a structure from the Materials Project or the Crystallography Open Database and relaxing it with the learned potential PET-OMat"}, "ground_state": {"method": "r²SCAN+U", "program": "our DFT code", "energy_above_hull_meV_per_atom": 1, "magnetic_order": "antiferromagnetic"}, "notes_on_the_results": {"notes": ["The highest energy at which K 3p holds most of the states is −10.24 eV, and the next band begins 4.65 eV above that.", "The remaining notes are on the crystal's structure and ground state.", "The electrons with a U may settle in several states, and this is the lowest that a search found in this cell."]}, "run_times": {"this_property": ["Our DFT code, r²SCAN+U single point with density of states (16 atoms, 5×5×5 k-mesh, 10×10×10 k-mesh for the density of states, spin-polarised): 34 s on 16 vCPUs (Intel Xeon)."]}}